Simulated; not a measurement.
{"formula": "Eu3In2P4", "space_group": "Pnnm", "property": "optical response and colour of a metal", "method": {"name": "r²SCAN+rVV10", "program": "dft", "known_error": "In our tests on 21 metals, its reflectance near 633 nm missed the measured one by 4 percentage points in the median, but by 19 to 28 in copper, TiN and AuAl₂, and in an earlier test by 38 in VN."}, "notes": ["The spectrum is that of independent particles, without local fields or spin–orbit coupling. The free electrons' damping isn't calculated, but taken as 0.1 eV. The transitions between bands are smeared by 0.1 eV, and their lifetimes, which would smooth peaks and dips, are left out.", "A reflectance is a flat surface's at normal incidence, and the colour is that of its mirror reflection in daylight. They and ε are means over polarisations. The film is free-standing and has that mean ε, and the sunlight is AM1.5G. The sphere is far smaller than the wavelength, and a value for a range is a mean over photon energy.", "These are the figures of the magnetic order that is given, and can change much with that order. The plasma energy and colour can be far off if the moments are false. r²SCAN+rVV10 misplaces the f levels of Eu, so the transitions from or to them are unreliable.", "The remaining notes are on the crystal's structure and ground state.", "r²SCAN can make the volume of a compound of divalent Eu 5% too small."], "caution": "Some of these results are doubtful; see the notes after them.", "values": {"unscreened_plasma_energy_of_free_electrons_eV": null, "polarisation_of_plasmon_and_onset": "none, as they are those of the mean ε", "lowest_plasmon_eV": null, "interband_onset_eV": null, "reflectance_percent": {"450 nm": 37, "550 nm": 31, "633 nm": 29, "650 nm": 29}, "permittivity_at_633_nm": {"ε1": 10, "ε2": 4.0}, "interband_ε2": {"0.5 eV": 10, "0.75 eV": 12, "1 eV": 9.9, "1.25 eV": 6.7, "1.5 eV": 4.8, "2 eV": 4.1, "3 eV": 11, "5 eV": 10}, "colour_CIELAB": {"L*": 63, "a*": 0, "b*": -8, "C*": 8}, "sunlight_absorbed_by_an_opaque_piece_percent": 67, "daylight_through_a_10_nm_film_percent": 54, "width_of_hyperbolic_range_eV": 0.0, "absorption_of_a_small_sphere_in_water_um2_per_um3": {"400 to 700 nm": 5.7, "700 to 1350 nm": 5.2}, "mean_interband_ε2_from_800_to_2500_nm": 9.0}, "structure": {"cell": {"a": 6.549, "b": 15.943, "c": 4.272}, "sites": [["Eu", "2a", 0, 0, 0], ["Eu", "4g", 0.2903, 0.1974, 0], ["In", "4g", 0.1425, 0.4114, 0], ["P", "4g", 0.2301, 0.8298, 0], ["P", "4g", 0.2472, 0.5692, 0]], "relaxed_in": "r²SCAN+rVV10", "starting_structure": "a measured one from the Crystallography Open Database"}, "ground_state": {"method": "r²SCAN+rVV10", "program": "dft", "energy_above_hull_meV_per_atom": 0, "magnetic_order": "ferromagnetic"}, "notes_on_the_results": {"notes": ["In this method it is a semimetal, whose few free carriers depend on how the Fermi level is smeared. Their plasma energy comes out about 0.8 eV (0.5 along a, 0.6 along b and 1.3 along c), which is too rough to count as a value, and the plasmon gets none either.", "Up to 8 eV, the mean ε₂ of the transitions between bands has local peaks of 12 at 0.8 eV and 14 at 3.7 eV. It is already over 1 at 0.3 eV, the lowest energy that is looked at, so no onset is given.", "At 633 nm, depending on the polarisation, it reflects 28% along a, 31% along b and 29% along c, a contrast of 2 points by the unrounded values.", "Between 0.5 and 5 eV, a small sphere of it in water absorbs with its most prominent peak at 1.23 eV, where its cross-section for each volume is 5.7 μm² per μm³ and ε is 6.0 + 6.7i for the polarisation that absorbs most. By 5 eV that cross-section has risen further, to 49. The sphere's plasmon needs ε₁ near −3.5 and a small ε₂.", "From 4.14 eV to 5.19 eV, ε₁ is negative for one polarisation and positive for another, and that is the widest of several such stretches. But to count as hyperbolic it has to be larger in size than ε₂ in both, and no such range is 0.05 eV wide. Within that stretch it comes nearest at 4.72 eV, where ε is 2.1 + 10i along a, 0.84 + 14i along b and −2.2 + 11i along c.", "The remaining notes are on the crystal's structure and ground state.", "Learned potentials relaxed some other structures of this formula and put them higher, and DFT didn't calculate them, so one may still be lower.", "r²SCAN puts europium's filled 4f states too high, which often closes a gap, and then makes its magnetic order unreliable. In that functional the crystal's electrons nearly fill whole bands, so the real one may well be a semiconductor.", "r²SCAN+rVV10 can choose the wrong magnetic order in a metal."]}, "run_times": {"this_property": ["r²SCAN+rVV10 single point with independent-particle optics (18 atoms, 192 k-points, 196 empty bands, spin-polarised): 2.3 h on 16 vCPUs (AMD EPYC)."]}}